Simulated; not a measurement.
{"film": "amorphous InGaZnO₄ (cooled at 3 K/ps)", "defect": "one added H", "method": "Plane-wave PAW DFT in VASP 6.6.1, with the potentials In_d, Ga_d_GW, Zn, O and H, at 450 eV, in a periodic amorphous cell of about 72 metal atoms, made self-consistent at the one k-point (¼, ¼, ¼). Each run begins with a rough one in PBEsol, which in a charged cell gives a BRMIX warning, as it starts from neutral atoms. Every run is a single point at a structure that r²SCAN relaxed in our DFT code, in a cell that a learned potential had quenched. A defect's structure is a minimum from a search about one site. It needn't be the lowest there, nor its charge the stable one. The cell has one defect for about 100 O, and a uniform background cancels any charge. Its O are matched to the perfect film's by the least movement, which also names any vacant site, and a distance from the defect is from the nearest of that site and its H. r²SCAN and LAK are meta-GGAs, and HSE06 is a screened hybrid. A quadrupole coupling, as NMR sees it, is C_Q = eQV_zz/h, where V_zz is the largest principal value in size of the electric field gradient at the nucleus, with the atoms at rest and no spin. η is that tensor's asymmetry, from 0 to 1, and near 1 the sign of C_Q means little. Q is 2.85783 for ²H, −25.58 for ¹⁷O, 772 for ¹¹⁵In, 107 for ⁷¹Ga and 122 for ⁶⁷Zn, in mb (Pyykkö, Mol. Phys. 116, 1328, 2018), the last good to 8%. The cores are frozen, so their polarisation is left out. The atoms described are any H, any hydroxyl's O, the nearest metal to any H on metal and, where electrons are trapped, the nearby metal or pair of metals whose spheres gain most s electrons in r²SCAN. Beside an H, those must also match the metals that hold the electrons in our DFT code. If that leaves no O or no metal, the most changed one is added, which is that within 4 Å whose 1s level the defect moves most, up or down. In, Ga and Zn count as bonded to O within 2.65, 2.35 and 2.5 Å, and to H within 2.45, 2.2 and 2.25, and H to O within 1.3.", "film's_making": "The film is modelled by 8 cubic, periodic and stoichiometric cells of 168 atoms, with no surface and no hydrogen of their own. A learned potential cooled each from a melt, at 3 K/ps from 1,900 to 700 K, at no pressure. r²SCAN relaxed the cells to zero pressure, though a cube keeps a shear stress of about 1 GPa, and aged them: it put a vacancy (neutral, and +2) or a proton at each O, or a hydride beside each metal atom, relaxed, undid that and relaxed again, and kept any form that was over 0.04 eV lower with no O–O or metal–metal bond. A wider search can still find lower ones. A sputtered or ALD film isn't made so, and its structure may differ.", "known_errors": "Against PySCF's r²SCAN with all electrons in 11 small molecules, the gradients at In, Ga and Zn were on average 10 to 12% too small with the usual potentials, and 2 to 4% with semicore ones, which free the next s and p shells. With either they were about 4% too small at O, and 3% too large at H. In four cells of amorphous InGaZnO₄, semicore potentials raised In's by 10%, Ga's by 9% and Zn's by 4%. No value here is corrected for that. In five defects' cells with the usual potentials, a cutoff of 600 eV or four k-points moved an element's in r²SCAN by under 1% on average. No larger cell was tried, and no second code has repeated a film.", "lab_check": "Against seven measured couplings of Zn, Ga and O in crystalline oxides and hydroxides, r²SCAN's median miss was 20%, which misses our bar of 15%, LAK's 20% and HSE06's 18%. r²SCAN's were 20 to 26% too small at three Ga, 43% at the one Zn, and up to 17% too large at three O. With semicore potentials, which we tried afterwards, its median miss was 18%. We found none at In or H, or in a film.", "series": "Quadrupole couplings: added H atoms in amorphous InGaZnO₄ (cooled at 3 K/ps)", "cell": {"name": "cell 8, site 156", "atoms_with_no_defect": "In24 Ga24 Zn24 O96", "side_Å": 12.8, "film's_density_g/cm³": 5.88}, "charge": "−1", "hydrogen_is": "a hydroxyl", "atoms_within_4_Å_of_the_defect_or_described_below,_by_their_numbers_in_this_cell,_xyz_in_Å": "H 168: 0.00 0.00 0.00; O 131: 0.83 0.52 -0.15; O 135: -1.18 -1.35 0.35; In 5: 1.46 0.16 1.97; In 9: -0.69 0.38 -2.37; In 21: 0.39 -2.58 -0.47; O 83: 1.77 -1.73 1.00; Zn 69: 2.62 -0.36 -0.84; Zn 52: -1.92 1.95 -0.73; O 123: -0.40 -0.29 2.80; O 85: -0.93 -1.83 -2.21; Zn 62: -1.71 -1.55 2.19; Zn 70: 1.44 2.61 -1.33; O 156: 2.05 -1.95 -1.88; O 98: -0.43 2.69 -2.03; In 19: -2.79 -1.96 -0.81; O 108: 1.05 3.38 0.43; O 118: 1.07 0.42 -3.53; O 124: 3.24 1.24 1.39; O 103: 3.13 1.41 -1.54; O 116: -1.99 3.28 0.67", "about_this_form": ["A wider search in r²SCAN has since found a lower form at this site and charge.", "In r²SCAN this form's highest filled level lies over the conduction edge or within 0.3 eV of it, so in a larger cell the band may take its electrons.", "Its H is bonded as at charge +1, and metals nearby trap the two further electrons. Except in Ga-rich films with no In, such forms nearly always lie over their site's form at +1 in HSE06, even with the Fermi level at the conduction edge.", "The film doesn't go back once this defect is undone, so its changes include a lasting rearrangement."], "nuclei": [{"nucleus": "²H of atom 168", "is": "a hydroxyl's H", "neighbours_(and_how_many_O_each_metal_has)": "nearest O at 0.988 and 1.82 Å; its O has Zn at 2.11 Å (5 O), In at 2.24 Å (6 O), Zn at 2.48 Å (5 O)", "C_Q_MHz": {"r²SCAN": 0.22, "LAK": 0.217, "HSE06": 0.221}, "η": {"r²SCAN": 0.07, "LAK": 0.07, "HSE06": 0.06}}, {"nucleus": "¹⁷O of atom 131", "is": "a hydroxyl's O", "neighbours_(and_how_many_O_each_metal_has)": "Zn at 2.11 Å (5 O), In at 2.24 Å (6 O), Zn at 2.48 Å (5 O); H at 0.988 Å", "from_the_defect_Å": 0.99, "in_the_perfect_film": "Zn at 1.98 Å (4 O), Zn at 2.02 Å (5 O), In at 2.11 Å (6 O), In at 2.16 Å (6 O)", "moved_from_there_Å": 0.6, "in_the_perfect_film_in_r²SCAN": {"C_Q_MHz": -2.55, "η": 0.37}, "C_Q_MHz": {"r²SCAN": -5.29, "LAK": -5.55, "HSE06": -5.29}, "η": {"r²SCAN": 0.69, "LAK": 0.61, "HSE06": 0.71}}, {"nucleus": "¹¹⁵In of atom 9", "is": "a metal with a share of the trapped electrons", "neighbours": "O at 2.11, 2.21, 2.23 and 2.35 Å; nearest metal Zn at 2.58 Å", "from_the_defect_Å": 2.5, "in_the_perfect_film": "O at 2.09, 2.10, 2.16, 2.22, 2.24 and 2.29 Å; nearest metal Zn at 2.95 Å", "moved_from_there_Å": 0.34, "s_electrons_gained_in_r²SCAN": 0.17, "in_the_perfect_film_in_r²SCAN": {"C_Q_MHz": -241, "η": 0.29}, "C_Q_MHz": {"r²SCAN": -320, "LAK": -333, "HSE06": -346}, "η": {"r²SCAN": 0.6, "LAK": 0.57, "HSE06": 0.58}}], "other_atoms_within_4_Å": {"columns": "the atom (and its neighbours), its distance from the defect in Å, C_Q in MHz in the perfect film in r²SCAN, the same here in r²SCAN, LAK and HSE06, and η here in r²SCAN", "rows": ["O 135 (In2Zn) 1.82 4.24 2.95 2.80 3.13 0.57", "In 5 (6 O) 2.45 -244 183 181 193 0.91", "In 21 (6 O) 2.65 -130 -97 -96 103 0.97", "O 83 (In2GaZn, was In2Ga) 2.67 5.71 4.16 3.88 4.36 0.05", "Zn 69 (5 O, was 4 O) 2.77 24.8 -17.9 -18.4 -18.3 0.68", "Zn 52 (3 O, was 4 O) 2.83 -30.7 25.2 25.4 25.8 0.61", "O 123 (In2Zn) 2.85 5.16 4.73 4.22 5.05 0.46", "O 85 (In3Ga) 3.02 -3.19 -2.35 -2.27 -2.59 0.33", "Zn 62 (3 O, was 4 O) 3.18 30.9 47.3 48.1 47.9 0.47", "Zn 70 (5 O) 3.26 -20.5 -11.3 -11.5 -11.4 0.71", "O 156 (In3Zn) 3.40 1.81 2.04 1.85 2.23 0.72", "O 98 (InGaZn2) 3.40 2.76 3.63 3.43 3.69 0.51", "In 19 (5 O) 3.51 -267 303 297 318 0.97", "O 108 (GaZn2, was InGaZn2) 3.56 -4.30 -6.02 -5.73 -6.19 0.73", "O 118 (In3) 3.71 2.96 3.42 3.19 3.58 0.27", "O 124 (InGaZn) 3.74 5.49 5.50 5.18 5.66 0.55", "O 103 (GaZn3) 3.76 3.05 2.54 2.44 2.60 0.76", "O 116 (InGaZn2) 3.90 3.89 3.36 3.06 3.56 0.56"]}, "run_times": ["r²SCAN ground state, with core levels and field gradients, in VASP, 2 runs (168 to 169 atoms): 707 to 799 s each on 16 vCPUs (AMD EPYC).", "LAK ground state, with core levels and field gradients, in VASP (169 atoms): 675 s on 16 vCPUs (Intel Xeon).", "HSE06 ground state, with core levels and field gradients, in VASP (169 atoms): 4,077 s on 16 vCPUs (AMD EPYC)."]}